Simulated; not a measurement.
{"formula": "Y2PtZn", "space_group": "P2_1/m", "property": "orbital make-up of the electronic states", "method": {"name": "r²SCAN, with Löwdin's projections of the states", "program": "our DFT code", "known_error": "In our tests on 61 crystals, our DFT code and VASP agreed within 0.05 eV on a centre and 1 point on a share nine times in ten, but another choice of orbitals often changes a share by 10 to 60% of itself, and typically moves a centre by 0.1 eV, or by 0.3 for an early metal's d and 0.7 for a metal's p."}, "notes": ["Our DFT code projects the states on free atoms' orbitals, made orthogonal by Löwdin's method, and our own script averages over energy, so counts and shares are approximate.", "A shell's centre is the mean energy of the middle 80% of its filled states, over all its element's atoms, and its marks are the means around their 10% and 90% points. Its count includes its share of the bonds, so a formally empty shell has one too.", "In our tests against measurement (in arXiv:1505.05245 and arXiv:2007.11150), r²SCAN put the d states of Zn and Cd 1.6 to 3.2 eV too high.", "Energies are from the Fermi level, and states are counted down to −12 eV, or −17 for Y 4d and Zn 3d. A shell may have gaps between its marks, so its centre is a mean and needn't be a level. Weight in a distant band can pull a mark far out, and the centre too.", "Densities of states are of both spins, and are converged to about 5%, except beside narrow peaks and in dips. Those at the Fermi level are averaged over about 0.1 eV, so beside a steep edge they take in its tail.", "The rest of the states lies in shells that aren't named, such as most elements' outer s, or in no orbital, as between the atoms. Most metals' empty p shells aren't projected on, so their neighbours' counts and shares take in part of that weight.", "The d shell of Y is wide enough to take in part of the neighbours' states, so its weight in the filled states and at the Fermi level can be too high.", "These states are calculated without spin–orbit coupling, which would split Pt 5d."], "caution": "The crystal's structure or ground state is in some doubt; see the notes after the results.", "values": {"filled_shells": {"Y 4d": {"electrons_per_atom": 2.2, "centre_eV": -2.06, "lower_mark_eV": -4.8, "upper_mark_eV": -0.2}, "Pt 5d": {"electrons_per_atom": 9.0, "centre_eV": -3.55, "lower_mark_eV": -4.2, "upper_mark_eV": -2.8}, "Zn 3d": {"electrons_per_atom": 9.9, "centre_eV": -7.41, "lower_mark_eV": -7.5, "upper_mark_eV": -7.4}}, "states_at_the_fermi_level_per_eV_per_atom": 0.74, "mean_states_per_eV_per_atom_in_ranges_from_the_fermi_level": {"−1.5 to 0 eV": 0.58, "−0.3 to 0 eV": 0.78, "0 to 0.3 eV": 0.74, "0 to 1.5 eV": 0.73}, "shares_at_the_fermi_level_percent": {"Y 4d": 67, "Pt 5d": 3, "the rest": 29}, "states_at_the_fermi_level_per_eV_per_atom_of_its_element": {"Y 4d": 1.0, "Pt 5d": 0.1, "Zn 3d": 0.009}}, "structure": {"cell": {"a": 5.831, "b": 4.477, "c": 7.519, "beta": 112.75}, "sites": [["Y", "2e", 0.2121, 0.25, 0.4302], ["Y", "2e", 0.2335, 0.25, 0.9169], ["Pt", "2e", 0.645, 0.25, 0.2902], ["Zn", "2e", 0.6683, 0.25, 0.7939]], "relaxed_in": "r²SCAN", "starting_structure": "a calculated one from the Alexandria database"}, "ground_state": {"method": "r²SCAN", "program": "our DFT code", "energy_above_hull_meV_per_atom": 0, "magnetic_order": "none"}, "notes_on_the_results": {"notes": ["Within 1.5 eV of the Fermi level the density of states, per eV and atom and averaged over about 0.1 eV, is highest (0.95) at the upper end of that range. Within 1.5 eV of the Fermi level it is lowest (0.26) at the lower end of that range.", "The remaining notes are on the crystal's structure and ground state.", "Learned potentials relaxed some other structures of this formula and put them higher, and DFT didn't calculate them, so one may still be lower."]}, "run_times": {"this_property": ["Our DFT code, r²SCAN single point with density of states (8 atoms, 280 k-points, 1,800-point k-mesh for the density of states): 33 s on 16 vCPUs (AMD EPYC)."]}}